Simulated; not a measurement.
{"formula": "Sc7PS5", "space_group": "Cmcm", "property": "electric field gradients and quadrupole couplings", "method": {"name": "r²SCAN", "program": "dft", "known_error": "In our tests on 74 crystals, none a known magnet or with a U, 83 quadrupole couplings lay typically 10% from the measured ones, but small ones can be far off, and in four salts with nearly degenerate d orbitals Fe's Mössbauer splittings were mostly 1.6 to 3 times too large."}, "notes": ["The gradients are for atoms at rest. Vzz is the tensor's principal value of largest size. A coupling is the size of eQVzz/h, for the isotope's tabulated quadrupole moment Q (Stone, IAEA, INDC(NDS)-0833, 2021). A site's number counts its element's sites in the structure's order.", "The gradients are those of the magnetic state, whose order, uneven filling of the orbitals or slight distortion can give a site a gradient or an asymmetry that the structure's symmetry forbids. Where it makes a site's atoms differ, the largest is given. An NQR line leaves out the hyperfine field of that order, which would split it."], "caution": "Some of these results are doubtful; see the notes after them.", "values": {"sites": {"Sc1": {"Vzz_1e21_V_per_m2": 0.53, "asymmetry": 0.57, "Vzz_axis": "along b", "isotope": "45Sc", "quadrupole_coupling_size_MHz": 2.83, "highest_NQR_line_MHz": 0.586}, "Sc2": {"Vzz_1e21_V_per_m2": 1.89, "asymmetry": 0.0, "Vzz_axis": "towards a neighbouring S", "isotope": "45Sc", "quadrupole_coupling_size_MHz": 10.1, "highest_NQR_line_MHz": 2.16}, "Sc3": {"Vzz_1e21_V_per_m2": -1.13, "asymmetry": 0.61, "Vzz_axis": "at 19° to its shortest bond (to S)", "isotope": "45Sc", "quadrupole_coupling_size_MHz": 6.02, "highest_NQR_line_MHz": 1.24}, "Sc4": {"Vzz_1e21_V_per_m2": -0.69, "asymmetry": 0.15, "Vzz_axis": "towards a neighbouring S", "isotope": "45Sc", "quadrupole_coupling_size_MHz": 3.69, "highest_NQR_line_MHz": 0.789}, "P": {"Vzz_1e21_V_per_m2": 3.99, "asymmetry": 0.58}, "S1": {"Vzz_1e21_V_per_m2": 1.08, "asymmetry": 0.16, "isotope": "33S", "quadrupole_coupling_size_MHz": 1.8, "highest_NQR_line_MHz": 0.906}, "S2": {"Vzz_1e21_V_per_m2": -0.85, "asymmetry": 0.88, "isotope": "33S", "quadrupole_coupling_size_MHz": 1.43, "highest_NQR_line_MHz": 0.802}, "S3": {"Vzz_1e21_V_per_m2": -1.26, "asymmetry": 0.17, "isotope": "33S", "quadrupole_coupling_size_MHz": 2.12, "highest_NQR_line_MHz": 1.07}}}, "structure": {"cell": {"a": 3.649, "b": 12.045, "c": 21.484}, "sites": [["Sc", "4c", 0, 0.4634, 0.25], ["Sc", "8f", 0, 0.0942, 0.6191], ["Sc", "8f", 0, 0.1899, 0.18], ["Sc", "8f", 0, 0.3616, 0.5383], ["P", "4c", 0, 0.8084, 0.25], ["S", "4a", 0, 0, 0], ["S", "8f", 0, 0.2771, 0.0726], ["S", "8f", 0, 0.4497, 0.6449]], "relaxed_in": "r²SCAN", "starting_structure": "a calculated one from the Alexandria database"}, "ground_state": {"method": "r²SCAN", "program": "dft", "energy_above_hull_meV_per_atom": 23, "magnetic_order": "ferromagnetic", "kind_of_order_is_decided_in_this_method": false}, "notes_on_the_results": {"notes": ["At Sc4, a coarser mesh of k-points changes the gradient by 6%.", "At P, S1, S2 and S3, a coarser mesh of k-points may change the gradient by up to a quarter, or by 0.04 × 10²¹ V/m² where it is small.", "Where the asymmetry is near 1, Vzz's sign and axis say little.", "The remaining notes are on the crystal's structure and ground state.", "The crystal's relaxation began in space group Cmc2_1 with 26 atoms in the primitive cell, and ended within 0.03 Å of the higher symmetry of space group Cmcm.", "The magnetic order is undecided, since a rougher run with opposed spins, which are slight within the atomic spheres, ended near or below parallel spins and wasn't followed up. DFT often gives a metal weak moments that the real one lacks, so this one's may not be real."]}, "run_times": {"this_property": ["r²SCAN single point with electric field gradients, 2 runs (26 atoms, spin-polarised): 2.5 min (160 k-points) and 3.2 min (300 k-points) on 16 vCPUs (AMD EPYC)."]}}